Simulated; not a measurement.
{"formula": "La2Pt3InSn4", "space_group": "P-4m2", "property": "orbital make-up of the electronic states", "method": {"name": "r²SCAN, with Löwdin's projections of the states", "program": "our DFT code", "known_error": "In our tests on 61 crystals, our DFT code and VASP agreed within 0.05 eV on a centre and 1 point on a share nine times in ten, but another choice of orbitals often changes a share by 10 to 60% of itself, and typically moves a centre by 0.1 eV, or by 0.3 for an early metal's d and 0.7 for a metal's p."}, "notes": ["Our DFT code projects the states on free atoms' orbitals, made orthogonal by Löwdin's method, and our own script averages over energy, so counts and shares are approximate.", "A shell's centre is the mean energy of the middle 80% of its filled states, over all its element's atoms, and its marks are the means around their 10% and 90% points. Its count includes its share of the bonds, so a formally empty shell has one too.", "Energies are from the Fermi level, and states are counted down to −12 eV, or −17 for La 5d, In 5s, In 5p, Sn 5s and Sn 5p. A shell may have gaps between its marks, so its centre is a mean and needn't be a level. Weight in a distant band can pull a mark far out, and the centre too.", "Densities of states are of both spins, and are converged to about 5%, except beside narrow peaks and in dips. Those at the Fermi level are averaged over about 0.1 eV, so beside a steep edge they take in its tail.", "The rest of the states lies in shells that aren't named, such as most elements' outer s, or in no orbital, as between the atoms. Most metals' empty p shells aren't projected on, so their neighbours' counts and shares take in part of that weight.", "The d shell of La is wide enough to take in part of the neighbours' states, so its weight in the filled states and at the Fermi level can be too high.", "The f shell of La is empty in the free atom, so its count is mixed in from other states, and its weight in the filled states and at the Fermi level depends much on the projection.", "These states are calculated without spin–orbit coupling, which would split In 5p, Pt 5d and Sn 5p."], "structure": {"cell": {"a": 4.564, "c": 11.299}, "sites": [["La", "2g", 0, 0.5, 0.2564], ["Pt", "1a", 0, 0, 0], ["Pt", "2g", 0, 0.5, 0.6245], ["In", "1b", 0.5, 0.5, 0], ["Sn", "1c", 0.5, 0.5, 0.5], ["Sn", "1d", 0, 0, 0.5], ["Sn", "2g", 0, 0.5, 0.8547]], "relaxed_in": "r²SCAN", "starting_structure": "a calculated one from the Alexandria database"}, "values": {"filled_shells": {"La 5d": {"electrons_per_atom": 2.1, "centre_eV": -2.46, "lower_mark_eV": -7.1, "upper_mark_eV": -0.4}, "La 4f": {"electrons_per_atom": 0.2, "centre_eV": -1.64, "lower_mark_eV": -4.7, "upper_mark_eV": -0.2}, "Pt 5d": {"electrons_per_atom": 9.1, "centre_eV": -3.6, "lower_mark_eV": -5.2, "upper_mark_eV": -1.9}, "In 5s": {"electrons_per_atom": 1.0, "centre_eV": -6.68, "lower_mark_eV": -9.9, "upper_mark_eV": -2.1}, "In 5p": {"electrons_per_atom": 2.1, "centre_eV": -4.1, "lower_mark_eV": -8.7, "upper_mark_eV": -1.0}, "Sn 5s": {"electrons_per_atom": 1.3, "centre_eV": -8.07, "lower_mark_eV": -10.2, "upper_mark_eV": -2.8}, "Sn 5p": {"electrons_per_atom": 2.7, "centre_eV": -3.49, "lower_mark_eV": -6.8, "upper_mark_eV": -0.8}}, "states_at_the_fermi_level_per_eV_per_atom": 0.34, "mean_states_per_eV_per_atom_in_ranges_from_the_fermi_level": {"−1.5 to 0 eV": 0.48, "−0.3 to 0 eV": 0.34, "0 to 0.3 eV": 0.34, "0 to 1.5 eV": 0.46}, "shares_at_the_fermi_level_percent": {"Sn 5p": 29, "La 5d": 29, "Pt 5d": 16, "La 4f": 7, "Sn 5s": 6, "In 5p": 4, "In 5s": 1, "the rest": 9}, "states_at_the_fermi_level_per_eV_per_atom_of_its_element": {"La 5d": 0.48, "La 4f": 0.11, "Pt 5d": 0.18, "In 5s": 0.042, "In 5p": 0.14, "Sn 5s": 0.047, "Sn 5p": 0.24}}, "ground_state": {"method": "r²SCAN", "program": "our DFT code", "energy_above_hull_meV_per_atom": 61, "magnetic_order": "none"}, "notes_on_the_results": {"notes": ["Within 1.5 eV of the Fermi level the density of states, per eV and atom and averaged over about 0.1 eV, is highest (1.65) at the upper end of that range. Within 1.5 eV of the Fermi level it is lowest (0.26) at +1.00 eV."]}, "run_times": {"this_property": ["Our DFT code, r²SCAN single point with density of states (10 atoms, 256 k-points, 1,350-point k-mesh for the density of states): 36 s on 16 vCPUs (AMD EPYC)."]}}